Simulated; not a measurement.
{"material": "amorphous Al₀.₈Hf₀.₂O₁.₆ on monolayer WS₂", "family": "amorphous insulators on monolayer channels", "design": {"channel": "WS2", "host": "Al", "guest": "Hf", "share": 0.2, "nitrogen": 0}, "what": "band alignment of amorphous Al₀.₈Hf₀.₂O₁.₆ and monolayer WS₂, as the mean of 15 stacks", "method": "A stack is periodic, with one perfect trigonal prismatic sheet of 12 formula units between the two faces of a film of the insulator. The film was melted and quenched alone by the learned potential PET-MAD, with every mass set to 25 u, and four hydrogens on each face, which extra anions balance (two H₂O in an oxide). Restraints kept it within 21 Å, the anions apart, and each hydrogen on an anion near its face. That potential, with D3's dispersion, laid the sheet on the film and set the stack's height. Then r²SCAN+rVV10 relaxed its atoms for up to about eight steps at Γ, and r²SCAN at one other k-point lined up the sheet and the film's middle by the potentials at their atoms. The insulator's edges are medians over 6 cells of the glass alone, which PET-MAD quenched and r²SCAN relaxed. They are from PBE0 with 1/ε∞ of exact exchange, in one snapshot of PET-MAD's zero-point and 300 K vibrations. The sheet is cut from the 2H crystal, as r²SCAN+rVV10 relaxes that. Its edges are the free sheet's in HSE06, each moved as spin–orbit coupling moves r²SCAN's. The code is our DFT code, but for the crystal, the spin–orbit shifts and the glass's ε∞, which are VASP's. VASP is version 6.6.1, in our patched build r9 for the channel, and our patched build r10 for the permittivity. Stacks and cells of the glass are tested by their structures, with limits of our own, and those that fail are left out of the means. A stack fails if its film flew apart in the melt, if its film is polarised, if it holds a molecule of N₂, or if it partly crystallised. A cell of the glass fails for either of the last two reasons, and also counts as partly crystallised if neighbouring cations' bond-order vectors q₆ overlap by over 0.5 on average. One with a bond between two anions is also run in r²SCAN on 2×2×2 k-points, and fails unless it has a gap of at least 0.5 eV there. Any that fail several tests are counted under only one. The method's own check against measurements was made without these tests. A film counts as polarised if its ions' formal charges, such as −2 for O, add up to a dipole of over 15 e Å, or if its potential varies by over 1 eV with depth. That potential is r²SCAN's at the atoms, less the bulk glass's, averaged over each of six layers 3 Å deep, and without the part that the two surfaces share in the median of this design's films. PET-MAD gives forces in two ways, as the gradient of its energy and by a quicker direct prediction, which needn't agree with it. The glass alone was quenched with the gradient. The stacks, and the glasses in the method's own check against measurements, were quenched with the direct forces. The optical permittivity is from r²SCAN in VASP.", "check_against_measurements": {"summary": "This method failed its check, against 20 barriers for holes by photoemission on MoS₂ and WS₂ of one or more layers. A change of insulator was 1.31 eV off (root mean square), where 0.5 was allowed and predicting no change gives 1.28. The values were 1.0 eV off, and the worst, one each of TiO₂ and ZnO, 2.5 eV. Three changes of channel on silica were 0.95 eV off, against 0.57. Six conduction edges by internal photoemission were from 0.4 eV too low to 1.4 eV too high. These figures are from before hydrogen was tethered to the anions in the melt. The channel's gap, which the barrier for electrons subtracts, is unchecked, as are the density, the permittivity and the bonds.", "properties": {}}, "caveats": ["A stack has a gap if r²SCAN gives it over 0.3 eV at its one k-point. The others are averaged in, and the mean is unsound if they are the majority.", "By our own rule, a cell is partly crystallised if its cations' strongest Bragg peak is over half a perfect crystal's. Glassy ones have 0.15 to 0.4 of it, and some lie between.", "The hybrid's gaps of these glasses can miss those of real films by about 2 eV either way. Silica's is 9.9 eV against a measured 8.9 (Afanas'ev and Stesmans, 2000).", "The quick quench leaves defects in some films, such as molecules of water, or silicon with under four anions."], "caution": "Some of these results are doubtful; see the notes after them.", "against_photoemission": "This very pair wasn't compared. In the check's Al₂O₃ on monolayer WS₂, the barrier for holes is 0.32 eV above one group's measured value. This design may miss by another amount.", "percent_of_stacks_with_a_gap": 100.0, "channel_gap_ev": 2.09, "values": {"electron_barrier_ev": 1.973, "hole_barrier_ev": 2.974, "insulator_gap_ev": 7.037, "density_g_cm3": 4.668, "optical_permittivity": 3.088}, "standard_errors_of_sampling": {"electron_barrier_ev": 0.078, "hole_barrier_ev": 0.082, "insulator_gap_ev": 0.037, "density_g_cm3": 0.026, "optical_permittivity": 0.014}, "standard_deviation_between_stacks_ev": 0.283, "with_the_glass_edges_from": {"r2scan": {"electron_barrier_ev": 1.25, "hole_barrier_ev": 1.339}, "hse06": {"electron_barrier_ev": 1.495, "hole_barrier_ev": 2.169}, "dielectric_dependent_pbe0_at_rest": {"electron_barrier_ev": 2.081, "hole_barrier_ev": 3.078}}, "tests_of_the_structures": {"stacks": {"calculated": 16, "passed": 15, "polarised": 1}, "cells_of_the_glass": {"calculated": 6, "passed": 6}}, "estimate_for_four_sheets": {"how": "No such stack was calculated. Four free sheets' edges are placed by the potentials at their outermost sheet's atoms, in the monolayer's line-up. They are from a 6×6 k-mesh, which can widen the gap by about 0.1 eV.", "electron_barrier_ev": 2.008, "hole_barrier_ev": 3.355, "channel_gap_ev": 1.674}, "definitions": "The barrier for holes is the channel's valence edge less the insulator's, and that for electrons is the insulator's conduction edge less the channel's. By our own rule, the glass's valence edge passes over one filled level for every 20 anions, which in oxides usually puts it 0.2 to 0.7 eV under the highest, and with nitrogen can put it further. Its conduction edge passes over up to as many empty levels that are spread over fewer than ten atoms.", "notes_on_the_results": {"caveats": ["The barriers rest on the dipoles of the film's faces, which the potential and the assumed amount of hydrogen set, and the standard errors leave that out. The potential feels no long-range field, and nothing keeps a film unpolarised. So a stack's barriers are for the film's middle, between faces whose own can differ by up to 1 eV in the stacks that count. An insulator that is grown on a sheet may meet it quite differently, and its screening of the sheet's gap isn't included."]}, "run_times": ["r²SCAN and HSE06 on the channel in our DFT code, 2 runs (3 to 12 atoms): 22 to 28 s each on 16 vCPUs (AMD EPYC, Intel Xeon).", "melt and quench of the film with PET-MAD, 16 runs (142 atoms): 1,001 to 2,588 s each on 4 vCPUs (AMD EPYC, Intel Xeon).", "relaxation of the sheet on the film with PET-MAD and D3, 16 runs (178 atoms): 310 to 1,304 s each on 4 vCPUs (AMD EPYC, Intel Xeon).", "r²SCAN+rVV10 relaxation of the stack in our DFT code, 16 runs (178 atoms): 63 to 173 s each on 16 vCPUs (AMD EPYC, Intel Xeon).", "melt, quench and vibrations of the glass with PET-MAD, on its energy's gradient, 6 runs (117 atoms): 4,605 to 6,360 s each on 4 vCPUs (AMD EPYC).", "r²SCAN relaxation of the glass in our DFT code, 6 runs (117 atoms): 74 to 332 s each on 16 vCPUs (AMD EPYC).", "levels of the glass in our DFT code, once with HSE06 and twice with dielectric-dependent PBE0, 6 runs (117 atoms): 200 to 386 s each on 16 vCPUs (AMD EPYC)."]}